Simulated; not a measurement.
{"formula": "Sr2CuAu6Si", "space_group": "R-3m", "property": "Bader charges", "method": {"name": "r²SCAN, with Bader's analysis of the density", "program": "our DFT code", "known_error": "In our tests on over 100 crystals, our DFT code's and VASP's mean charges of an element differed by 0.01 e in the median, and by about 0.3 e at most, in perchlorates, where our DFT code's match a calculation with all the electrons."}, "notes": ["A Bader charge is not an oxidation state: in a salt it's usually smaller, and in an alloy it also counts how the atoms share the space.", "Our own script averages the atoms' charges, and gives any maximum of the density on a bond between two like atoms of a non-metal or metalloid to those atoms.", "Electrons between the atoms, as in an electride, count as an atom's unless the density has a maximum there.", "The values leave out spin–orbit coupling."], "values": {"mean_charges_e": {"Sr": 1.51, "Cu": 0.22, "Au": -0.76, "Si": 1.32}, "mean_basin_volumes_Å3": {"Sr": 20.4, "Cu": 12.9, "Au": 26.7, "Si": 9.9}}, "structure": {"cell": {"a": 6.645, "c": 17.59}, "sites": [["Sr", "6c", 0, 0, 0.2818], ["Cu", "3a", 0, 0, 0], ["Au", "18h", 0.1435, 0.8565, 0.1077], ["Si", "3b", 0, 0, 0.5]], "relaxed_in": "r²SCAN", "starting_structure": "a calculated one from the Alexandria database"}, "ground_state": {"method": "r²SCAN", "program": "our DFT code", "energy_above_hull_meV_per_atom": 72, "magnetic_order": "none"}, "notes_on_the_results": {"notes": ["The remaining notes are on the crystal's structure and ground state.", "The crystal's relaxation began in space group C2/m with 10 atoms in the primitive cell, and ended within 0.03 Å of the higher symmetry of space group R-3m."]}, "run_times": {"this_property": ["Our DFT code, r²SCAN single point with Bader charges (10 atoms, 384 k-points): 14 s on 16 vCPUs (AMD EPYC)."]}}